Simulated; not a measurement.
{"material": "amorphous SiO₂/largely crystalline HfO₂ with an oxide layer of 75% Al and 25% Sr", "family": "dipole layers between amorphous silica and largely crystalline hafnia", "design": {"dopant": "Al", "codopant": "Sr", "share": 25}, "added_cations_1e14_per_cm2": {"Al": 5.44, "Sr": 1.81}, "method": "Learned potentials made this structure. NEP89 quenched the two films, and PET-MAD relaxed them, and then, with every mass set to 25 u, melted the middle of the stack at 5000 K, held it at 3200 K for 4.5 ps, cooled it to 1400 K in 9 ps and then to 100 K, and relaxed it. r²SCAN at 500 eV (PAW, Γ point, dipole correction) then relaxed it for up to 12 steps, towards 0.12 eV/Å. Atoms tagged 0 stayed where the potentials put them, and those tagged 2 moved as one body. The undoped stacks' and crystalline oxides' values were calculated beforehand in the DFT code, with the same PAW files. A threshold shift is the vacuum step of a blank, which is the same stack with a layer of HfO₂, less this stack's.", "check_against_measurements": "This method missed its check: for six elements, differences between mean shifts were 0.32 V off, where 0.25 was allowed and predicting no change gives 0.44. That supports a large change's direction, and not its size. The other quantities are unchecked. Measured with Al alone, in other stacks: +40 mV for each 10¹⁴/cm² (Suarez-Segovia et al., IEEE Electron Device Letters), and +0.12 V for 0.56 nm of its oxide (Zheng et al., IEEE Transactions on Electron Devices, 2022). Measured with Sr alone, in other stacks: the most negative of five caps of unknown dose (Kirsch et al., Applied Physics Letters, 2008), whose shifts were 0.25 to 0.6 V in size (Sivasubramani et al., VLSI Symposium 2007).", "limits": "There is no silicon channel, gate metal or fixed charge, and the layer was put at the interface by hand. The potentials have no explicit long-range electrostatics. PET-MAD's energies favour large dipoles more than r²SCAN's do, so it probably exaggerates differences between layers. The slab's free faces can set its gap. The melt's height is fixed by an assumed volume for each oxide, which the added thickness mostly repeats.", "note": "This is one small glass. Its step scatters from glass to glass by 0.6 to 1.2 V, depending on the layer, so only the mean of many is a prediction. A state's shares are as the DFT code divides it among the atoms, and another division would give other shares.", "zero_of_the_shifts": "The blank only adds HfO₂ to HfO₂, which should shift nothing, yet its vacuum step lies 0.26 ± 0.05 V from that of the stack with no layer, for an unknown cause. So the zero of these shifts is unsure by about that much, and those from the blank were mostly more negative than the measured ones. This layer's mean shift is negative from the blank and positive from the stack with no layer, so the calculation doesn't show which way it moves a threshold.", "threshold_shift_of_all_cells_V": {"mean": -0.218, "standard_error": 0.081, "cells": 128, "mean_from_the_stack_with_no_layer": 0.046}, "r2SCAN": {"vacuum_step_hafnia_less_silica_eV": -0.921, "slab_gap_eV": 3.883, "highest_filled_state_shares": {"O": 0.95, "Si": 0.04, "Hf": 0.0, "Al": 0.0, "Sr": 0.01}, "lowest_empty_state_shares": {"O": 0.38, "Si": 0.0, "Hf": 0.61, "Al": 0.0, "Sr": 0.0}, "threshold_shift_V": -0.623, "largest_force_left_eV_per_angstrom": 0.538, "dopants": {"Al": {"effective_coordination_number": 4.03, "oxygen_bond_angstrom": 1.781, "share_of_its_oxygens_on_Si": 0.48, "share_of_its_oxygens_on_Hf": 0.48}, "Sr": {"effective_coordination_number": 4.65, "oxygen_bond_angstrom": 2.526, "share_of_its_oxygens_on_Si": 0.67, "share_of_its_oxygens_on_Hf": 0.33}}, "Si_O_Si_bridges": 39, "oxygens_on_one_Si": 18, "O_O_bonds": 0}, "structure_from_the_learned_potentials": {"cell_angstrom": [10.5, 10.5, 29.0], "elements": "O Si Si Si O O O Si O O O O O O O Si O O Si Si O O Si O O Si O O Si O Si O Si O Si O O O Si O O O O O Si Si O O O Si O O O O Si O O Si O O O O O Si O Si O Si Si Si O O O O O Hf O Hf O O Hf Hf Hf Hf Hf O O O Hf O O O O Hf O Hf O O O O O O O O O O O O O Hf O Hf Hf O Hf Hf O O O O Hf Hf O O O Hf O O Hf O Hf Hf Hf O O O Hf O O O O Hf O O O Al O O O Al O Al O Sr O O Al Sr O Al Al O O", "tags": "1110101001101010110001001000111010000111111011110110101010000101001110101111211111112121212222212212122212221221222111112111222111222211221221211111111111111111111", "positions_angstrom": [[0.921, 8.057, 10.603], [7.546, 9.291, 10.365], [1.245, 7.905, 12.219], [6.634, 8.382, 7.566], [5.762, 1.48, 10.285], [3.826, 2.789, 8.881], [8.886, 8.42, 10.411], [9.465, 2.589, 8.333], [0.504, 2.255, 7.87], [0.21, 5.155, 17.321], [1.537, 6.181, 12.322], [0.215, 10.23, 7.827], [6.631, 8.671, 11.559], [9.564, 5.928, 6.146], [7.95, 0.331, 10.705], [0.152, 10.073, 6.192], [7.83, 6.951, 13.057], [7.354, 3.352, 10.874], [8.408, 1.641, 5.897], [4.251, 2.934, 7.341], [5.741, 6.997, 7.568], [7.199, 1.612, 12.737], [5.97, 5.375, 7.488], [7.142, 5.053, 6.425], [6.318, 5.969, 11.153], [5.689, 0.572, 6.159], [8.088, 7.968, 7.022], [10.138, 7.206, 8.457], [0.274, 2.245, 10.933], [0.056, 8.259, 13.183], [6.26, 4.496, 10.5], [8.391, 1.663, 7.532], [4.381, 2.337, 10.334], [6.766, 9.087, 9.008], [2.854, 0.858, 6.204], [1.548, 0.157, 5.532], [4.211, 0.313, 5.489], [1.135, 1.115, 10.067], [10.081, 7.402, 10.028], [2.64, 4.805, 15.646], [4.802, 3.841, 10.952], [10.434, 1.561, 12.363], [0.837, 3.75, 11.316], [4.683, 4.481, 7.042], [6.46, 3.627, 16.517], [3.263, 8.266, 16.605], [5.073, 7.283, 13.058], [9.482, 2.418, 9.948], [3.076, 2.492, 6.279], [8.324, 5.546, 13.788], [9.914, 5.935, 10.705], [6.43, 4.784, 8.924], [8.584, 5.884, 15.335], [9.149, 4.119, 7.937], [6.461, 7.175, 12.221], [2.651, 0.53, 7.815], [2.553, 8.864, 12.302], [9.586, 7.378, 6.923], [9.504, 0.503, 5.498], [8.792, 3.213, 5.498], [6.974, 1.133, 5.308], [3.392, 1.391, 11.13], [6.045, 9.573, 6.653], [7.125, 1.72, 11.135], [5.433, 1.809, 7.195], [8.686, 4.574, 6.443], [2.286, 1.154, 13.419], [0.721, 1.465, 13.834], [0.253, 5.201, 11.892], [1.196, 0.878, 8.448], [9.713, 4.985, 13.106], [10.424, 8.464, 6.026], [0.432, 0.248, 17.338], [3.422, 6.84, 17.438], [10.343, 2.83, 17.902], [0.139, 9.348, 16.088], [10.2, 1.279, 21.877], [3.113, 3.098, 19.449], [4.835, 7.685, 19.957], [8.91, 5.413, 19.271], [4.627, 0.986, 17.487], [10.362, 4.175, 19.47], [9.94, 8.666, 19.484], [3.222, 6.343, 19.504], [6.7, 5.058, 23.265], [1.758, 7.737, 19.898], [4.951, 9.01, 23.63], [5.045, 2.811, 20.118], [4.951, 7.642, 22.159], [1.044, 10.188, 19.78], [3.195, 3.808, 21.679], [6.699, 6.526, 21.871], [10.203, 3.808, 21.682], [10.199, 5.057, 23.268], [3.197, 1.279, 21.874], [6.846, 8.871, 16.34], [4.946, 3.761, 23.63], [1.452, 9.007, 23.631], [7.59, 4.322, 17.448], [10.198, 6.527, 21.875], [6.152, 10.294, 17.438], [1.451, 3.76, 23.642], [1.448, 0.95, 23.692], [8.449, 0.953, 23.691], [0.064, 0.208, 14.548], [8.446, 6.205, 23.689], [6.706, 3.806, 21.682], [4.95, 0.951, 23.684], [6.15, 5.489, 19.537], [4.95, 2.392, 22.158], [6.707, 9.055, 21.676], [1.189, 3.612, 16.457], [1.449, 7.642, 22.157], [1.448, 6.204, 23.689], [8.45, 7.644, 22.157], [2.884, 9.672, 19.706], [8.938, 10.256, 19.149], [8.686, 9.177, 15.804], [7.099, 4.532, 13.482], [1.891, 8.384, 15.818], [10.199, 10.304, 23.262], [10.3, 1.16, 19.005], [1.248, 2.398, 20.071], [1.757, 4.936, 19.734], [3.201, 6.528, 21.875], [6.702, 10.307, 23.261], [10.202, 9.056, 21.675], [3.918, 4.725, 18.497], [6.801, 3.708, 19.452], [8.239, 7.756, 20.069], [1.449, 2.395, 22.166], [8.451, 2.396, 22.164], [3.198, 10.303, 23.261], [8.454, 3.762, 23.641], [3.589, 0.957, 19.243], [10.033, 7.856, 17.657], [3.198, 5.056, 23.266], [6.703, 1.278, 21.871], [4.798, 2.804, 13.631], [4.951, 6.204, 23.692], [8.453, 9.01, 23.632], [8.908, 6.063, 17.31], [3.199, 9.055, 21.674], [4.54, 8.318, 15.608], [2.63, 2.718, 17.534], [3.983, 1.366, 14.104], [0.686, 2.794, 14.715], [7.085, 7.333, 17.667], [3.906, 0.965, 15.739], [6.564, 2.891, 13.77], [6.988, 2.607, 15.413], [4.943, 8.846, 13.94], [8.652, 2.68, 19.952], [3.851, 5.044, 13.476], [6.554, 9.214, 14.403], [5.359, 4.72, 15.987], [6.633, 7.149, 19.427], [8.624, 9.737, 13.331], [5.769, 2.697, 17.715], [3.014, 0.026, 12.159], [3.888, 5.17, 16.799], [4.43, 10.372, 13.215], [3.439, 9.39, 17.775]]}, "structure_after_r2SCAN": {"cell_angstrom": [10.5, 10.5, 29.0], "elements": "O Si Si Si O O O Si O O O O O O O Si O O Si Si O O Si O O Si O O Si O Si O Si O Si O O O Si O O O O O Si Si O O O Si O O O O Si O O Si O O O O O Si O Si O Si Si Si O O O O O Hf O Hf O O Hf Hf Hf Hf Hf O O O Hf O O O O Hf O Hf O O O O O O O O O O O O O Hf O Hf Hf O Hf Hf O O O O Hf Hf O O O Hf O O Hf O Hf Hf Hf O O O Hf O O O O Hf O O O Al O O O Al O Al O Sr O O Al Sr O Al Al O O", "tags": "1110101001101010110001001000111010000111111011110110101010000101001110101111211111112121212222212212122212221221222111112111222111222211221221211111111111111111111", "positions_angstrom": [[0.99, 8.05, 10.556], [7.566, 9.279, 10.371], [1.4, 7.87, 12.155], [6.634, 8.382, 7.566], [5.854, 1.484, 10.238], [3.826, 2.789, 8.881], [8.919, 8.42, 10.409], [9.465, 2.589, 8.333], [0.504, 2.255, 7.87], [0.44, 5.302, 16.474], [1.629, 6.157, 12.259], [0.215, 10.23, 7.827], [6.643, 8.635, 11.546], [9.564, 5.928, 6.146], [7.984, 0.31, 10.726], [0.152, 10.073, 6.192], [7.963, 6.923, 12.949], [7.395, 3.363, 10.857], [8.408, 1.641, 5.897], [4.251, 2.934, 7.341], [5.741, 6.997, 7.568], [7.318, 1.643, 12.746], [5.97, 5.375, 7.488], [7.142, 5.053, 6.425], [6.262, 5.926, 11.206], [5.689, 0.572, 6.159], [8.088, 7.968, 7.022], [10.138, 7.206, 8.457], [0.331, 2.238, 10.947], [0.257, 8.255, 13.159], [6.264, 4.472, 10.503], [8.391, 1.663, 7.532], [4.432, 2.275, 10.316], [6.766, 9.087, 9.008], [2.854, 0.858, 6.204], [1.548, 0.157, 5.532], [4.211, 0.313, 5.489], [1.194, 1.139, 10.056], [10.122, 7.405, 10.036], [3.075, 4.789, 15.698], [4.83, 3.77, 10.966], [10.641, 1.539, 12.41], [0.846, 3.754, 11.309], [4.683, 4.481, 7.042], [6.95, 3.615, 16.688], [3.583, 8.159, 16.834], [5.25, 7.263, 13.223], [9.518, 2.381, 9.96], [3.076, 2.492, 6.279], [8.403, 5.584, 13.815], [9.948, 5.948, 10.734], [6.43, 4.784, 8.924], [8.527, 6.048, 15.347], [9.149, 4.119, 7.937], [6.533, 7.151, 12.234], [2.651, 0.53, 7.815], [2.741, 8.778, 12.214], [9.586, 7.378, 6.923], [9.504, 0.503, 5.498], [8.792, 3.213, 5.498], [6.974, 1.133, 5.308], [3.528, 1.256, 11.138], [6.045, 9.573, 6.653], [7.19, 1.726, 11.146], [5.433, 1.809, 7.195], [8.686, 4.574, 6.443], [2.516, 1.038, 13.505], [0.957, 1.428, 13.865], [0.309, 5.209, 11.908], [1.196, 0.878, 8.448], [9.809, 5.001, 13.168], [10.424, 8.464, 6.026], [0.842, 0.506, 17.341], [3.651, 6.672, 17.576], [10.988, 3.126, 18.154], [0.474, 9.45, 16.25], [10.683, 1.252, 22.115], [3.62, 3.177, 19.666], [5.412, 7.499, 20.172], [9.942, 5.7, 19.136], [5.118, 0.967, 17.616], [10.879, 4.227, 19.854], [10.409, 8.655, 19.646], [3.686, 6.436, 19.647], [7.183, 5.031, 23.503], [2.18, 7.807, 20.17], [5.435, 8.983, 23.868], [5.507, 2.712, 20.344], [5.435, 7.615, 22.398], [1.464, 10.247, 19.866], [3.679, 3.78, 21.918], [7.183, 6.499, 22.109], [10.687, 3.78, 21.921], [10.683, 5.029, 23.506], [3.681, 1.251, 22.112], [7.2, 8.771, 16.453], [5.43, 3.734, 23.868], [1.936, 8.98, 23.869], [8.147, 4.284, 17.566], [10.682, 6.499, 22.113], [6.556, 10.193, 17.592], [1.935, 3.733, 23.88], [1.932, 0.922, 23.93], [8.933, 0.926, 23.929], [0.273, 0.206, 14.616], [8.93, 6.178, 23.927], [7.19, 3.778, 21.92], [5.434, 0.924, 23.922], [7.17, 5.413, 19.783], [5.434, 2.365, 22.397], [7.191, 9.028, 21.914], [1.534, 3.716, 16.414], [1.933, 7.614, 22.395], [1.932, 6.176, 23.927], [8.934, 7.616, 22.395], [3.292, 9.759, 19.942], [9.466, 10.318, 19.315], [9.036, 9.122, 15.922], [7.188, 4.538, 13.537], [2.247, 8.493, 16.032], [10.683, 10.276, 23.501], [10.798, 1.245, 19.077], [1.756, 2.413, 20.284], [2.292, 4.955, 19.892], [3.685, 6.5, 22.113], [7.186, 10.28, 23.499], [10.685, 9.029, 21.914], [4.667, 4.847, 18.935], [7.263, 3.569, 19.656], [8.737, 7.749, 20.299], [1.932, 2.367, 22.404], [8.935, 2.369, 22.402], [3.682, 10.276, 23.499], [8.938, 3.734, 23.879], [3.942, 1.023, 19.261], [10.509, 8.008, 17.771], [3.682, 5.028, 23.504], [7.187, 1.25, 22.11], [4.99, 2.718, 13.795], [5.435, 6.176, 23.93], [8.937, 8.983, 23.871], [9.354, 6.079, 17.241], [3.682, 9.028, 21.912], [4.87, 8.272, 15.844], [3.257, 3.236, 17.663], [4.179, 1.277, 14.274], [1.05, 2.765, 14.736], [7.546, 7.328, 17.842], [4.216, 0.963, 15.945], [6.754, 2.875, 13.882], [7.367, 2.637, 15.488], [5.219, 8.783, 14.159], [9.144, 2.752, 20.131], [4.103, 5.004, 13.562], [6.845, 9.158, 14.526], [5.746, 4.631, 16.308], [7.185, 7.126, 19.598], [8.872, 9.671, 13.383], [6.336, 2.597, 17.887], [3.261, -0.078, 12.252], [4.196, 4.831, 17.1], [4.617, 10.262, 13.404], [3.826, 9.187, 18.102]]}, "run_times": ["melt and quench of 2 cells with the learned potential PET-MAD, 64 runs (163 atoms): 3,071 to 5,896 s each on 4 vCPUs (AMD EPYC, Intel Xeon).", "r²SCAN relaxation, 128 runs (163 atoms): 116 to 960 s each on 16 vCPUs (AMD EPYC, Intel Xeon).", "HSE06 single point, 4 runs (163 atoms): 497 to 855 s each on 16 vCPUs (AMD EPYC, Intel Xeon)."]}